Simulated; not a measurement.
{"formula": "SrTcO3", "space_group": "Pnma", "property": "electronic permittivity and Born charges", "method": {"name": "HSE06 perturbation theory, with the ions held, on the structure from r²SCAN, in its magnetic order", "program": "dft", "known_error": "In our tests of HSE06 on 15 magnetic insulators, beside four in which it gave no value or didn't finish, the electronic permittivity was typically 6% from the measured one, and no crystal's mean error was much over 10%, except in two compounds of Eu, whose values were 20 and 51% too high, but no tested crystal had a moment on a 4d or 5d metal."}, "notes": ["The indices and the reflectance, at normal incidence, hold well below the gap and above the vibrations, and the polarisability is by Clausius and Mossotti's relation. A single permittivity is a mean over directions, and the single index and the reflectance follow from the mean electronic permittivity. The principal indices are listed lowest first, and the birefringence is their spread.", "Tensors have x along a and y in the plane of a and b, and a Born tensor is that of the atom at its site's listed position, with a row for each direction of the field. An element's sites are numbered in the structure's order.", "The structure's stability wasn't tested in HSE06.", "The remaining notes are on the crystal's structure and ground state.", "r²SCAN can choose the wrong magnetic order, or give one to a crystal that really has none."], "caution": "Some of these results are doubtful; see the notes after them.", "structure": {"cell": {"a": 5.58, "b": 7.903, "c": 5.611}, "sites": [["Sr", "4c", 0.0148, 0.25, 0.4976], ["Tc", "4a", 0, 0, 0], ["O", "4c", 0.4962, 0.25, 0.5498], ["O", "8d", 0.2283, 0.5258, 0.7284]], "relaxed_in": "r²SCAN", "starting_structure": "a calculated one from the Materials Project"}, "values": {"electronic_permittivity": 6.1, "refractive_index": 2.47, "principal_refractive_indices": [2.466, 2.47, 2.475], "birefringence": 0.009, "reflectance_below_the_gap": 0.18, "electronic_polarisability_Å3_per_formula_unit": 9.3, "electronic_permittivity_tensor": [[6.08, 0, 0], [0, 6.1, 0], [0, 0, 6.12]], "born_charges_e": [{"site": "Sr", "mean": 2.59, "tensor": [[2.58, 0, 0.11], [0, 2.57, 0], [0.1, 0, 2.61]]}, {"site": "Tc", "mean": 6.07, "tensor": [[6.02, 0.01, -0.22], [-0.01, 6.08, -0.39], [0.26, 0.43, 6.12]]}, {"site": "O1", "mean": -2.89, "tensor": [[-1.54, 0, -0.03], [0, -5.45, 0], [0, 0, -1.67]]}, {"site": "O2", "mean": -2.89, "tensor": [[-3.53, 0.03, 1.94], [0.03, -1.6, 0.02], [1.9, 0, -3.53]]}]}, "ground_state": {"method": "r²SCAN", "program": "dft", "energy_above_hull_meV_per_atom": 0, "magnetic_order": "antiferromagnetic"}, "notes_on_the_results": {"notes": ["Where the gap without exact exchange is narrow or closed, as it is here, HSE06's electronic permittivity can be far off.", "The remaining notes are on the crystal's structure and ground state.", "Without a U, the gap in r²SCAN of a compound with moments on an open d shell can be several times too narrow."]}, "run_times": {"this_property": ["HSE06 single point (20 atoms, 36 k-points, spin-polarised): 43 s on 16 vCPUs (AMD EPYC).", "HSE06 DFPT permittivity and Born charges with their ground state (20 atoms, 36 k-points, further k-points of its own for the field's response, spin-polarised): 9.1 min on 32 vCPUs (AMD EPYC).", "Together these used 5.0 vCPU-hours."]}}